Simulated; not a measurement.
{"formula": "HgCd2Te3", "space_group": "Cmc2_1", "property": "point defect", "of": {"defect": "interstitial H"}, "method": {"name": "r²SCAN+rVV10 supercell at one k-point, searched from several starting structures in PBEsol, corrected for its size, and set against HSE06's band edges", "program": "VASP 6.6.1, with our DFT code for the band edges and the permittivity, and pydefect 0.10.1 for the correction", "known_error": "Hydrogen's levels were 0.07 eV from measured ones on average in eight semiconductors; formation energies were 0.5 eV off for Schottky and Frenkel pairs, nearly all in halides, and a like calculation of neutral oxygen vacancies was 0.8 eV off."}, "notes": ["Charges from +1 to −1 were calculated, in a supercell of 48 atoms whose images lie 11.0 Å apart. There, at one mean-value k-point, away from Γ, VASP relaxed twelve defect structures with PBEsol, and then, with r²SCAN+rVV10, the best at each charge that the defect held. A relaxation stops, often at its first step in the second functional, once it is predicted to gain under 4 meV more in the first or 8 meV in the second, and that gain is counted. One that runs out of steps may have up to 50 meV left. The size correction (after Kumagai and Oba) uses a static permittivity of 12.5 to 13.5 by axis.", "H₂ is taken as no richer than at 1000 K and 1 bar, and all else is at 0 K.", "The remaining notes are on the crystal's structure and ground state.", "The ground state's two gaps alone don't show whether spin–orbit coupling has inverted the bands.", "Without spin–orbit coupling, a narrow gap in r²SCAN+rVV10 of a compound of Sb, Te, Hg or Tl can be too wide as well as too narrow.", "With spin–orbit coupling a gap in r²SCAN+rVV10 is usually too narrow, unless the bands are inverted, so it needn't be nearer the real one than the gap without."], "caution": "Some of these results are doubtful; see the notes after them.", "values": {"host_band_gap_eV": 1.06, "stable_charges": [1, -1], "further_charges_may_be_stable": true, "transition_levels": [{"charges": "+1/-1", "above_valence_band_eV": 0.99, "below_conduction_band_eV": 0.07}], "formation_energy_with_fermi_level_at_valence_band_top_eV": {"+1": 1.02, "-1": 3.0}, "formation_energy_with_fermi_level_in_mid_gap_eV": 1.56, "growth_for_these_energies": {"favours_the_defect": "most", "chemical_potentials_from_elements_at_0_K_eV": {"H": -0.71}, "in_equilibrium_with": ["H₂ gas at 1000 K and 1 bar"]}}, "structure": {"cell": {"a": 13.802, "b": 7.971, "c": 7.563}, "sites": [["Hg", "4a", 0, 0.1668, 0], ["Cd", "8b", 0.1669, 0.3333, 0.4988], ["Te", "4a", 0, 0.167, 0.374], ["Te", "8b", 0.1669, 0.3338, 0.8723]], "relaxed_in": "r²SCAN+rVV10", "starting_structure": "a calculated one from the Open Quantum Materials Database"}, "ground_state": {"method": "r²SCAN+rVV10", "program": "our DFT code", "energy_above_hull_meV_per_atom": 8, "magnetic_order": "none"}, "notes_on_the_results": {"notes": ["Aligned by the mean electrostatic potential, HSE06's valence-band top lies 0.21 eV below r²SCAN+rVV10's, and its conduction-band bottom 0.20 eV above r²SCAN+rVV10's, whose gap is 0.65 eV with the supercell's settings. These values leave out spin–orbit coupling, which narrows the ground state's gap by 0.25 eV. Unless it is said below, a deep level stays put while those edges move, so its depth changes by that edge's shift.", "The level (+1/−1) takes more than one electron at once, but there the charge 0 lies 0.07 eV higher by a hydrogen-like estimate, so near that a negative U isn't shown.", "At a charge of +1, it has 1 Te at 1.68 Å. At a charge of −1, it has 2 Cd at 1.89 to 1.99 Å, and one Cd atom has moved 1.0 Å towards it.", "The level (+1/−1) lies so near the conduction-band bottom that the charge −1 may not be stable. Only its likeliest places were calculated, so a lower one may have been missed. Only the nearest neighbours are listed, so longer bonds may be left out.", "Another form of this crystal is 4 meV per atom lower, so this one may be unstable to a distortion that this supercell can't hold."]}, "run_times": {"this_property": ["Our DFT code, r²SCAN single point, 2 runs (12 atoms): 16 s (3×3×3 k-mesh) and 32 s (90 k-points) on 4 vCPUs (AMD EPYC).", "Our DFT code, r²SCAN single point with band energies (12 atoms, 60 k-points, bands at 70 k-points): 29 s on 16 vCPUs (AMD EPYC).", "Our DFT code, r²SCAN single point with band energies (12 atoms, 60 k-points, bands at 4 k-points): 26 s on 4 vCPUs (AMD EPYC).", "Our DFT code, HSE06 single point (12 atoms, 36 k-points): 2.9 min on 16 vCPUs (AMD EPYC).", "Our DFT code, r²SCAN single point with band energies (12 atoms, 60 k-points, bands at 4 k-points): 28 s on 4 vCPUs (AMD EPYC).", "Our DFT code, r²SCAN DFPT Γ-point phonons, permittivity and Born charges with their ground state (12 atoms, 90 k-points, further k-points of its own for the field's response): 3.2 min on 16 vCPUs (AMD EPYC).", "pydefect, finite-size charge corrections, 16 runs: 2 to 3 s each on 4 vCPUs, summing to 36 s.", "Its runs, timed or not, include those on the perfect crystal, and any on an element, but not those behind its hull of competing phases."]}}